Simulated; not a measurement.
{"formula": "NiCu3", "space_group": "Pm-3m", "property": "dilute substitutional solute", "of": {"solute": "Sn"}, "method": {"name": "r²SCAN supercell, relaxed in a fixed cell and corrected for its strain", "program": "dft", "known_error": "In pure non-magnetic metals, plain r²SCAN missed 22 measured heats of solution by 0.13 eV on average and up to 0.5, 32 changes of volume by 0.6 Å³ and up to 3.8, with transition metals' the worst, and 18 bindings with a vacancy by 0.07 eV and up to 0.2, and all three heats at saturation were 0.3 to 0.7 eV too high; no compound was checked."}, "notes": ["One atom of Sn took the place of one of Cu or Ni in a supercell of 64 atoms that repeats every 10.0 Å, and the atoms were relaxed in the fixed cell. Each of two unlike sites was calculated.", "No site between the atoms was calculated. Each relaxation kept its starting symmetry, so a lower form with less would have been missed. Zero-point motion and the entropy of vibrations are left out."], "caution": "Some of these results are doubtful; see the notes after them.", "values": {"replaces": "Cu", "heat_of_solution_from_its_element_eV": -0.33, "chemical_potential_of_the_replaced_atom_for_that_heat_from_its_element_eV": 0.0, "heat_of_solution_at_saturation_eV": 0.21, "change_of_volume_Å3_per_solute_atom": 9.4}, "structure": {"cell": {"a": 3.544}, "sites": [["Ni", "1a", 0, 0, 0], ["Cu", "3c", 0, 0.5, 0.5]], "relaxed_in": "r²SCAN", "starting_structure": "an ordered model of a disordered alloy, made by putting other elements into a structure from the Materials Project or the Crystallography Open Database and relaxing it with the learned potential PET-OMat"}, "ground_state": {"method": "r²SCAN", "program": "dft", "energy_above_hull_meV_per_atom": 32, "magnetic_order": "none"}, "notes_on_the_results": {"notes": ["Its heat of solution on Cu is −0.33 eV, counted from grey Sn (space group Fd-3m), so dissolving it gives off heat. That is for the growth of the host that favours the solute most, with a chemical potential, counted from the element at 0 K, of 0.00 eV for Cu, in equilibrium with elemental Ni. It would be 0.03 eV on Ni, in the growth that favours each. At saturation the heat on Cu is 0.21 eV, with chemical potentials, counted from the elements at 0 K, of −0.54 eV for Sn and 0.00 eV for Cu, in equilibrium with elemental Cu and solid Ni₃Sn₂ from the Materials Project. The higher that is, the less dissolves. The host lies 32 meV per atom above its competing phases, which set the chemical potentials. Its own atoms' are on average that much higher, and one element's may be several times that, which would shift the heats. r²SCAN puts grey tin about 0.1 eV too low beside the metal, which raises a heat that is counted from it.", "Relaxing moves the nearest atoms: 4 Ni by 0.03 Å outwards on average; 8 Cu by 0.09 Å outwards on average. By the cell's stress and the host's bulk modulus, each atom of Sn would swell the crystal by 9.4 Å³, or 85% of a mean atom's volume. For the fixed cell's strain, 0.05 eV has been taken off its energy there. For so large a misfit, larger cells changed the heats by up to 0.2 eV in our tests. No moment was put on the solute.", "The remaining notes are on the crystal's structure and ground state.", "Another structure of this formula, one built by analogy with a form of PdCu₃, in space group P4/mmm, lies 6 meV per atom below the crystal."]}, "run_times": {"this_property": ["Choice of a supercell: 2 s on 16 vCPUs (AMD EPYC).", "r²SCAN single point, 3 runs (4 atoms, 3,456 k-points): 5 to 6 s each on 4 vCPUs (AMD EPYC), summing to 17 s.", "r²SCAN single point, 4 runs (64 atoms): from 36 s (3×3×3 k-mesh, spin-polarised) to 98 s (6×6×6 k-mesh) on 16 vCPUs (AMD EPYC), summing to 4.0 min.", "r²SCAN relaxation in a fixed cell, 4 runs (64 atoms, 3×3×3 k-mesh): from 26 s to 33 s (both of those: 4 steps) on 16 vCPUs (AMD EPYC), summing to 2.0 min.", "Together these used 97 vCPU-minutes.", "Its runs, timed or not, include those on the perfect crystal, but not any shared ones behind its elements' energies and its competing phases."]}}